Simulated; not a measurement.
{"material": "amorphous SiO₂/largely crystalline HfO₂ with an oxide layer of 50% Mg and 50% Zr", "family": "dipole layers between amorphous silica and largely crystalline hafnia", "design": {"dopant": "Zr", "codopant": "Mg", "share": 50}, "added_cations_1e14_per_cm2": {"Mg": 3.63, "Zr": 3.63}, "method": "Learned potentials made this structure. NEP89 quenched the two films, and PET-MAD relaxed them, and then, with every mass set to 25 u, melted the middle of the stack at 5000 K, held it at 3200 K for 4.5 ps, cooled it to 1400 K in 9 ps and then to 100 K, and relaxed it. r²SCAN at 500 eV (PAW, Γ point, dipole correction) then relaxed it for up to 12 steps, towards 0.12 eV/Å. Atoms tagged 0 stayed where the potentials put them, and those tagged 2 moved as one body. The undoped stacks' and crystalline oxides' values were calculated beforehand in the DFT code, with the same PAW files. A threshold shift is the vacuum step of a blank, which is the same stack with a layer of HfO₂, less this stack's.", "check_against_measurements": "This method missed its check: for six elements, differences between mean shifts were 0.32 V off, where 0.25 was allowed and predicting no change gives 0.44. That supports a large change's direction, and not its size. The other quantities are unchecked. No measured shift was compared for Zr.", "limits": "There is no silicon channel, gate metal or fixed charge, and the layer was put at the interface by hand. The potentials have no explicit long-range electrostatics. PET-MAD's energies favour large dipoles more than r²SCAN's do, so it probably exaggerates differences between layers. The slab's free faces can set its gap. The melt's height is fixed by an assumed volume for each oxide, which the added thickness mostly repeats.", "note": "This is one small glass. Its step scatters from glass to glass by 0.6 to 1.2 V, depending on the layer, so only the mean of many is a prediction. A state's shares are as the DFT code divides it among the atoms, and another division would give other shares.", "zero_of_the_shifts": "The blank only adds HfO₂ to HfO₂, which should shift nothing, yet its vacuum step lies 0.26 ± 0.05 V from that of the stack with no layer, for an unknown cause. So the zero of these shifts is unsure by about that much, and those from the blank were mostly more negative than the measured ones. This layer's mean shift is negative from the blank and positive from the stack with no layer, so the calculation doesn't show which way it moves a threshold.", "threshold_shift_of_all_cells_V": {"mean": -0.186, "standard_error": 0.068, "cells": 127, "mean_from_the_stack_with_no_layer": 0.075}, "r2SCAN": {"vacuum_step_hafnia_less_silica_eV": -1.226, "slab_gap_eV": 4.212, "highest_filled_state_shares": {"O": 0.94, "Si": 0.04, "Hf": 0.01, "Zr": 0.0, "Mg": 0.01}, "lowest_empty_state_shares": {"O": 0.37, "Si": 0.01, "Hf": 0.29, "Zr": 0.32, "Mg": 0.01}, "threshold_shift_V": -0.04, "largest_force_left_eV_per_angstrom": 0.052, "dopants": {"Mg": {"effective_coordination_number": 4.26, "oxygen_bond_angstrom": 2.04, "share_of_its_oxygens_on_Si": 0.53, "share_of_its_oxygens_on_Hf": 0.63}, "Zr": {"effective_coordination_number": 5.82, "oxygen_bond_angstrom": 2.11, "share_of_its_oxygens_on_Si": 0.24, "share_of_its_oxygens_on_Hf": 0.86}}, "Si_O_Si_bridges": 39, "oxygens_on_one_Si": 18, "O_O_bonds": 0}, "structure_from_the_learned_potentials": {"cell_angstrom": [10.5, 10.5, 29.0], "elements": "O O Si O O O O O O Si Si O Si Si Si O O O Si O O O Si O O O Si Si O O Si O O O Si O Si O O Si O O O O O Si O Si O Si Si O O Si Si Si O O O O O Si O O O O Si Si O O O O Hf O O Hf Hf O O Hf O O O Hf O O O O O O O O O Hf O O O Hf Hf O O Hf O Hf O O Hf O Hf O Hf O O O Hf O Hf Hf O O O O O Hf Hf O Hf Hf Hf Hf O O O O O O Hf O O O O Hf O O O O Zr O O O O O O Mg O Zr O O Zr Mg Mg O Mg Zr", "tags": "01111011100000101111101111100001011011100010001001100011011011101101010121122121111122211211222211222111122221212111122222112112111111221122222211111111111111111111", "positions_angstrom": [[4.499, 5.243, 8.304], [1.908, 2.701, 10.085], [6.691, 6.916, 16.458], [8.019, 8.795, 13.924], [5.793, 8.031, 12.414], [5.368, 9.921, 8.134], [8.684, 2.369, 16.117], [9.74, 0.143, 9.584], [10.41, 5.696, 10.821], [0.792, 3.009, 8.955], [7.914, 2.068, 6.681], [8.447, 5.785, 8.814], [2.76, 0.124, 5.94], [0.438, 2.083, 6.17], [9.184, 6.451, 10.142], [2.792, 8.955, 5.527], [3.5, 5.824, 10.805], [9.557, 7.972, 9.65], [3.054, 3.669, 13.516], [9.448, 9.508, 11.901], [1.164, 9.168, 10.521], [0.823, 3.657, 5.786], [6.665, 7.773, 11.061], [5.856, 1.03, 10.144], [9.094, 0.708, 14.235], [0.115, 1.476, 11.666], [1.649, 1.921, 11.524], [3.788, 9.513, 8.328], [1.086, 4.467, 8.236], [6.609, 2.054, 5.676], [2.963, 7.455, 6.358], [5.751, 6.911, 10.019], [4.731, 3.863, 6.05], [8.076, 1.352, 11.177], [4.845, 5.522, 9.909], [4.02, 1.155, 5.522], [5.734, 3.997, 12.311], [2.88, 8.522, 12.347], [7.058, 9.298, 10.619], [8.201, 5.135, 7.357], [9.337, 1.757, 5.927], [6.716, 5.608, 6.788], [2.562, 0.618, 11.736], [8.079, 3.522, 7.385], [2.84, 0.066, 7.56], [6.01, 0.874, 8.55], [8.011, 6.818, 11.338], [5.057, 2.26, 6.208], [9.622, 5.495, 6.587], [9.494, 1.476, 10.481], [6.815, 0.315, 11.252], [3.342, 8.028, 7.835], [1.396, 0.926, 5.48], [5.08, 5.308, 6.775], [2.577, 9.566, 11.158], [0.121, 8.16, 15.35], [7.493, 1.018, 7.871], [1.873, 0.345, 16.048], [6.929, 3.19, 13.085], [1.676, 6.366, 6.375], [5.683, 4.285, 10.656], [9.271, 9.738, 13.497], [9.824, 2.846, 9.667], [4.261, 6.503, 5.977], [3.628, 9.537, 9.943], [5.585, 5.474, 12.926], [0.707, 5.04, 6.724], [10.074, 9.285, 10.412], [0.707, 1.94, 7.752], [4.367, 3.176, 12.696], [5.08, 1.998, 7.821], [6.393, 0.286, 12.801], [9.075, 4.759, 21.981], [5.79, 7.569, 19.555], [3.984, 10.423, 14.395], [3.824, 2.172, 23.086], [7.324, 2.173, 23.088], [1.648, 8.2, 15.939], [5.573, 6.121, 23.461], [4.047, 6.293, 19.3], [2.268, 10.294, 19.637], [0.292, 4.964, 17.88], [9.072, 4.937, 19.81], [7.361, 1.001, 19.439], [0.32, 8.896, 21.705], [9.076, 3.317, 23.51], [3.823, 8.895, 21.702], [5.988, 8.416, 16.299], [7.328, 10.016, 18.07], [3.828, 6.173, 21.503], [5.789, 2.257, 18.97], [9.674, 9.157, 16.279], [7.318, 8.894, 21.703], [9.068, 10.008, 21.988], [7.322, 6.175, 21.503], [9.069, 0.873, 23.461], [0.628, 8.001, 18.486], [9.152, 8.93, 18.333], [5.571, 10.011, 21.991], [7.328, 3.645, 21.695], [2.073, 3.314, 23.504], [10.45, 0.846, 16.149], [5.57, 4.951, 19.817], [3.781, 1.198, 19.334], [7.43, 4.391, 17.893], [0.324, 6.176, 21.501], [5.576, 4.761, 21.979], [5.572, 0.876, 23.467], [0.32, 7.418, 23.091], [8.953, 7.446, 19.713], [3.822, 7.419, 23.091], [5.453, 10.352, 19.851], [9.068, 8.563, 23.515], [10.026, 6.81, 14.816], [7.286, 1.952, 14.654], [2.082, 5.361, 19.787], [7.328, 6.117, 19.274], [0.322, 2.172, 23.085], [2.072, 6.119, 23.457], [3.826, 3.643, 21.693], [2.072, 0.872, 23.458], [0.32, 0.924, 21.502], [0.148, 0.026, 17.985], [5.452, 3.846, 17.658], [7.318, 7.419, 23.092], [0.285, 9.264, 14.063], [0.161, 6.282, 19.441], [2.072, 10.006, 21.986], [4.113, 6.783, 12.833], [2.024, 9.35, 17.716], [3.525, 8.014, 18.342], [4.018, 10.444, 17.582], [0.569, 2.536, 17.143], [5.74, 2.909, 15.898], [3.83, 0.924, 21.504], [2.072, 8.562, 23.514], [5.444, 9.034, 18.212], [9.002, 2.172, 19.106], [7.319, 0.925, 21.504], [0.324, 3.644, 21.691], [5.569, 8.566, 23.52], [2.076, 4.758, 21.979], [9.072, 6.121, 23.459], [5.574, 3.319, 23.506], [5.709, 6.064, 17.47], [9.021, 10.211, 19.938], [2.012, 3.733, 18.149], [4.226, 7.849, 14.454], [6.155, 0.512, 15.412], [3.016, 2.908, 14.923], [1.8, 3.174, 12.544], [2.059, 2.443, 19.629], [3.644, 4.907, 17.846], [0.337, 1.173, 19.575], [3.634, 2.441, 17.607], [4.108, 1.362, 15.776], [7.078, 6.234, 15.112], [7.914, 7.248, 17.545], [5.751, 9.287, 14.244], [2.569, 9.097, 14.341], [8.349, 6.817, 13.857], [2.767, 5.279, 13.363], [1.679, 5.183, 11.404], [9.234, 3.583, 17.751]]}, "structure_after_r2SCAN": {"cell_angstrom": [10.5, 10.5, 29.0], "elements": "O O Si O O O O O O Si Si O Si Si Si O O O Si O O O Si O O O Si Si O O Si O O O Si O Si O O Si O O O O O Si O Si O Si Si O O Si Si Si O O O O O Si O O O O Si Si O O O O Hf O O Hf Hf O O Hf O O O Hf O O O O O O O O O Hf O O O Hf Hf O O Hf O Hf O O Hf O Hf O Hf O O O Hf O Hf Hf O O O O O Hf Hf O Hf Hf Hf Hf O O O O O O Hf O O O O Hf O O O O Zr O O O O O O Mg O Zr O O Zr Mg Mg O Mg Zr", "tags": "01111011100000101111101111100001011011100010001001100011011011101101010121122121111122211211222211222111122221212111122222112112111111221122222211111111111111111111", "positions_angstrom": [[4.499, 5.243, 8.304], [1.928, 2.644, 10.041], [6.817, 6.813, 16.153], [8.009, 8.74, 13.683], [5.704, 8.076, 12.276], [5.368, 9.921, 8.134], [8.722, 2.304, 15.819], [9.744, 0.193, 9.446], [10.378, 5.799, 10.832], [0.792, 3.009, 8.955], [7.914, 2.068, 6.681], [8.447, 5.785, 8.814], [2.76, 0.124, 5.94], [0.438, 2.083, 6.17], [9.165, 6.51, 10.091], [2.792, 8.955, 5.527], [3.489, 5.897, 10.759], [9.523, 7.995, 9.499], [3.042, 3.674, 13.433], [9.444, 9.503, 11.702], [1.168, 9.179, 10.315], [0.823, 3.657, 5.786], [6.619, 7.835, 10.957], [5.814, 1.076, 10.135], [9.11, 0.641, 14.015], [0.11, 1.45, 11.592], [1.648, 1.889, 11.476], [3.788, 9.513, 8.328], [1.086, 4.467, 8.236], [6.609, 2.054, 5.676], [2.963, 7.455, 6.358], [5.748, 6.963, 9.904], [4.731, 3.863, 6.05], [8.081, 1.386, 11.064], [4.832, 5.577, 9.872], [4.02, 1.155, 5.522], [5.724, 4.036, 12.217], [2.766, 8.455, 12.254], [7.034, 9.355, 10.542], [8.201, 5.135, 7.357], [9.337, 1.757, 5.927], [6.716, 5.608, 6.788], [2.514, 0.556, 11.709], [8.079, 3.522, 7.385], [2.84, 0.066, 7.56], [6.01, 0.874, 8.55], [7.978, 6.895, 11.272], [5.057, 2.26, 6.208], [9.622, 5.495, 6.587], [9.505, 1.49, 10.4], [6.827, 0.368, 11.185], [3.342, 8.028, 7.835], [1.396, 0.926, 5.48], [5.08, 5.308, 6.775], [2.532, 9.528, 11.079], [0.154, 8.047, 15.033], [7.493, 1.018, 7.871], [1.933, 0.21, 15.684], [6.95, 3.226, 12.904], [1.676, 6.366, 6.375], [5.678, 4.342, 10.581], [9.27, 9.678, 13.293], [9.828, 2.898, 9.657], [4.261, 6.503, 5.977], [3.66, 9.521, 9.941], [5.539, 5.507, 12.842], [0.707, 5.04, 6.724], [10.077, 9.311, 10.226], [0.707, 1.94, 7.752], [4.358, 3.206, 12.604], [5.08, 1.998, 7.821], [6.493, 0.371, 12.754], [9.151, 4.693, 21.638], [5.859, 7.49, 19.216], [4.075, 10.461, 14.089], [3.899, 2.106, 22.743], [7.399, 2.107, 22.745], [1.66, 8.089, 15.66], [5.648, 6.055, 23.118], [4.109, 6.216, 18.952], [2.325, 10.218, 19.312], [0.365, 4.899, 17.523], [9.155, 4.852, 19.474], [7.447, 0.93, 19.102], [0.395, 8.83, 21.362], [9.152, 3.251, 23.167], [3.899, 8.829, 21.358], [6.134, 8.323, 16.03], [7.402, 9.918, 17.771], [3.903, 6.107, 21.159], [5.885, 2.174, 18.652], [9.682, 8.976, 15.989], [7.393, 8.828, 21.36], [9.144, 9.942, 21.645], [7.397, 6.109, 21.159], [9.144, 0.807, 23.117], [0.706, 7.93, 18.207], [9.213, 8.831, 18.024], [5.647, 9.945, 21.648], [7.404, 3.579, 21.351], [2.148, 3.248, 23.161], [10.512, 0.786, 15.819], [5.633, 4.874, 19.475], [3.839, 1.125, 19.018], [7.501, 4.309, 17.578], [0.399, 6.109, 21.158], [5.652, 4.695, 21.636], [5.648, 0.81, 23.124], [0.396, 7.352, 22.748], [9.033, 7.363, 19.415], [3.898, 7.353, 22.748], [5.519, 10.276, 19.521], [9.143, 8.497, 23.172], [10.105, 6.737, 14.362], [7.298, 1.882, 14.392], [2.158, 5.273, 19.439], [7.411, 6.033, 18.96], [0.397, 2.106, 22.741], [2.147, 6.053, 23.114], [3.901, 3.577, 21.349], [2.147, 0.806, 23.114], [0.395, 0.858, 21.158], [0.205, -0.059, 17.624], [5.528, 3.788, 17.361], [7.394, 7.353, 22.749], [0.298, 9.241, 13.824], [0.238, 6.195, 19.104], [2.147, 9.94, 21.642], [4.062, 6.806, 12.796], [2.079, 9.25, 17.404], [3.594, 7.935, 18.01], [4.064, 10.367, 17.266], [0.641, 2.458, 16.762], [5.775, 2.867, 15.585], [3.905, 0.858, 21.16], [2.147, 8.496, 23.17], [5.51, 8.962, 17.911], [9.079, 2.093, 18.75], [7.395, 0.859, 21.161], [0.399, 3.578, 21.347], [5.644, 8.5, 23.176], [2.151, 4.692, 21.636], [9.148, 6.055, 23.116], [5.65, 3.253, 23.162], [5.796, 5.983, 17.14], [9.118, 10.151, 19.603], [2.086, 3.666, 17.765], [4.218, 7.91, 14.376], [6.2, 0.458, 15.301], [3.031, 2.937, 14.848], [1.787, 3.126, 12.509], [2.09, 2.362, 19.246], [3.717, 4.847, 17.495], [0.398, 1.085, 19.231], [3.746, 2.377, 17.347], [4.196, 1.322, 15.535], [7.224, 6.137, 14.818], [8.032, 7.119, 17.246], [5.793, 9.268, 14.115], [2.554, 9.224, 14.183], [8.384, 6.752, 13.465], [2.722, 5.279, 13.281], [1.649, 5.316, 11.416], [9.304, 3.518, 17.408]]}, "run_times": ["melt and quench of 2 cells with the learned potential PET-MAD, 64 runs (164 atoms): 2,145 to 4,724 s each on 4 vCPUs (AMD EPYC, Intel Xeon).", "r²SCAN relaxation, 127 runs (164 atoms): 98 to 1,416 s each on 16 vCPUs (AMD EPYC, Intel Xeon).", "HSE06 single point, 4 runs (164 atoms): 370 to 740 s each on 16 vCPUs (AMD EPYC, Intel Xeon)."]}